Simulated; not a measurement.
{"formula": "HgCd7Te8", "space_group": "F-43m", "property": "core-level shift in X-ray photoemission", "of": {"line": "Te 3d", "reference": "NiTe₂, in space group 164"}, "method": {"name": "r²SCAN without spin–orbit coupling, with a core electron taken out of one atom in a supercell of 64 atoms, and the valence electrons relaxed (ΔSCF). Our own script subtracts the reference crystal's result", "program": "VASP 6.6.1, with our DFT code and pydefect 0.10.1 for a charged supercell's images", "known_error": "In our tests on 31 lines of mostly covalent crystals with a gap and no oxygen or halogen, it missed the measured shifts by 0.3 eV on average, usually too high, and by about 0.9 in diamond, AlN and ZnS, while in ionic oxides most shifts were about 1 eV too high."}, "notes": ["The hole leaves the supercell charged. The screening part includes a correction of +0.19 eV for its periodic images, with the electrons' permittivity of 8.1 that our DFT code gives in r²SCAN.", "Counted from the valence band's top, as the known error's measurements of such crystals are too, a shift tells as much of that top as of the atom's charge. Counted from the Fermi level, as most spectra are, the line would lie higher by up to that top's real distance from the conduction band. The top is r²SCAN's, whose error differs between kinds of state, so a small shift between two crystals with unlike tops may be the functional's.", "If the valence band's top is mainly of the p states of Te, spin–orbit coupling would raise it, and the shift with it, by tenths of an eV.", "The sites of Te are numbered as the structure lists them, and a value without a site is the mean over its atoms.", "A positive shift is a higher binding energy than the reference's. The initial-state part is from the level's depth in the ground state, and the screening part is positive where the hole is screened less well than in the reference. Satellites, vibrations and surfaces are left out.", "The level's depth is from the crystal's own cell, and the screening part from two runs of the supercell with the same settings, with the hole and without. There the hole's atom is a species of its own, and the others may have softer PAW files.", "The reference was calculated at its measured structure.", "The remaining notes are on the crystal's structure and ground state.", "Without spin–orbit coupling, a narrow gap in r²SCAN+rVV10 of a compound of Sb, Te, Hg or Tl can be too wide as well as too narrow.", "With spin–orbit coupling a gap in r²SCAN+rVV10 is usually too narrow, so it needn't be nearer the real one than the gap without."], "caution": "The crystal's structure or ground state is in some doubt; see the notes after the results.", "values": {"binding_energy_from_the_valence_band_top_eV": 572.07, "binding_energy_shift_eV": -0.55, "initial_state_part_eV": -1.41, "screening_part_eV": 0.85, "binding_energy_from_the_valence_band_top_by_site_eV": {"Te1": 572.07, "Te2": 572.06}, "binding_energy_shift_by_site_eV": {"Te1": -0.55, "Te2": -0.56}, "initial_state_part_by_site_eV": {"Te1": -1.45, "Te2": -1.37}, "screening_part_by_site_eV": {"Te1": 0.9, "Te2": 0.81}, "counted_from": "the valence band's top", "reference_counted_from": "the Fermi level"}, "structure": {"cell": {"a": 13.037}, "sites": [["Hg", "4a", 0, 0, 0], ["Cd", "4b", 0.5, 0.5, 0.5], ["Cd", "24g", 0.0003, 0.25, 0.25], ["Te", "16e", 0.375, 0.375, 0.375], ["Te", "16e", 0.8747, 0.8747, 0.8747]], "relaxed_in": "r²SCAN+rVV10", "starting_structure": "an ordered model of a disordered alloy, made by putting other elements into a structure from the Materials Project or the Crystallography Open Database and relaxing it with the learned potential PET-OMat"}, "ground_state": {"method": "r²SCAN+rVV10", "program": "our DFT code", "energy_above_hull_meV_per_atom": 2, "magnetic_order": "none"}, "notes_on_the_results": {"notes": ["The remaining notes are on the crystal's structure and ground state.", "The ground state's band edges weren't searched for again with spin–orbit coupling, so its gap with that may be too wide."]}, "run_times": {"this_property": ["Our DFT code, r²SCAN DFPT permittivity and Born charges with their ground state (16 atoms, 4×4×4 k-mesh, further k-points of its own for the field's response): 59 s on 16 vCPUs (AMD EPYC).", "pydefect, image-charge correction: 2 s on 4 vCPUs (AMD EPYC).", "Its runs, timed or not, include those on its reference."]}}